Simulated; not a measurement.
{"formula": "K2PbCu(NO2)6", "space_group": "Fmmm", "property": "Bader charges", "method": {"name": "r²SCAN+U (U = 3 eV on Cu), with Bader's analysis of the density", "program": "our DFT code", "known_error": "In our tests on over 100 crystals, our DFT code's and VASP's mean charges of an element differed by 0.01 e in the median, and by about 0.3 e at most, in perchlorates, where our DFT code's match a calculation with all the electrons."}, "notes": ["A Bader charge is not an oxidation state: in a salt it's usually smaller, and in an alloy it also counts how the atoms share the space.", "Our own script averages the atoms' charges, and gives any maximum of the density on a bond between two like atoms of a non-metal or metalloid to those atoms.", "The values leave out spin–orbit coupling.", "The remaining notes are on the crystal's structure and ground state.", "In our tests on ten oxides and oxychlorides of divalent Cu, the gap in r²SCAN with a U missed measured ones by 0.4 eV on average, and was from 1.0 too narrow to 0.4 too wide.", "r²SCAN+U can choose the wrong magnetic order, or give one to a crystal that really has none.", "Where Cu is beyond divalent, the gap and the moments can be false: r²SCAN with a U gave both to LaCuO₃, whose films are paramagnetic metals (Wang et al., arXiv:2504.07369, 2025).", "With a U, an order of the d orbitals can distort a crystal far more than it really does."], "values": {"mean_charges_e": {"K": 0.92, "Pb": 1.45, "Cu": 1.07, "N": 0.48, "O": -0.6}, "mean_basin_volumes_Å3": {"K": 21.4, "Pb": 19.8, "Cu": 9.8, "N": 8.2, "O": 15.1}}, "structure": {"cell": {"a": 10.472, "b": 10.504, "c": 10.992}, "sites": [["K", "8f", 0.25, 0.25, 0.25], ["Pb", "4a", 0, 0, 0], ["Cu", "4b", 0, 0, 0.5], ["N", "8g", 0.305, 0, 0], ["N", "8h", 0, 0.3047, 0], ["N", "8i", 0, 0, 0.2898], ["O", "16m", 0, 0.1014, 0.2302], ["O", "16n", 0.2446, 0, 0.0971], ["O", "16o", 0.1019, 0.2443, 0]], "relaxed_in": "r²SCAN+U (U = 3 eV on Cu)", "starting_structure": "a measured one from the Crystallography Open Database"}, "ground_state": {"method": "r²SCAN+U", "program": "our DFT code", "energy_above_hull_meV_per_atom": 136, "magnetic_order": "antiferromagnetic"}, "notes_on_the_results": {"notes": ["The remaining notes are on the crystal's structure and ground state.", "The crystal's relaxation began in space group Fm-3 with 22 atoms in the primitive cell, and didn't keep that symmetry."]}, "run_times": {"this_property": ["Our DFT code, r²SCAN+U single point with Bader charges (44 atoms, 64 k-points, spin-polarised): 2.1 min on 16 vCPUs (AMD EPYC)."]}}